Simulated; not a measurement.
{"formula": "C13H19ClINO", "space_group": "P-1", "property": "relaxed structure and formation energy", "method": {"name": "r²SCAN+rVV10", "program": "dft", "known_error": "On molecular and organic crystals with hydrogen in our tests, none with a Hubbard U, it put 14 formation energies 0.1 eV per atom below their measured enthalpies, and made volumes 5% too small, on average. Its competing phases and elements may have used any of our builds. Put on one zero, their energies agreed within 0.13 meV per atom in nine of ten, but about one magnetic run in fifty ended in another state."}, "notes": ["The values with spin–orbit coupling rest on a further run, with no atom moved. All the others leave it out.", "The hull is built from a list of measured and predicted phases of these elements, in the same method. Most of those were relaxed by a learned potential and then loosely by DFT, which in a few left the potential's cell as it was.", "The formation energy leaves out zero-point energy, which matters with so much hydrogen, and in our tests those of compounds rich in N–H bonds lay 0.06 to 0.19 eV per atom below their measured enthalpies.", "The cohesive energy is relative to free atoms, and not to free molecules.", "An organic compound can lie far above the hull and still keep, since its bonds change only over high barriers.", "The groups are judged by their atoms' distances, and leave out bonds to metals.", "A label such as C1 counts that element's sites, in the structure's order.", "The formation energy is relative to graphite, H₂ molecules, O₂ molecules, N₂ molecules, solid I₂ and Cl₂ molecules.", "Our list of phases has no other structure of this formula, so none was compared.", "In a crystal of molecules, the gap in r²SCAN+rVV10 was typically 35 to 45% narrower than by G₀W₀ in our tests.", "With spin–orbit coupling a gap in r²SCAN+rVV10 is usually too narrow, so it needn't be nearer the real one than the gap without."], "caution": "Some of these results are doubtful; see the notes after them.", "structure": {"cell": {"a": 7.699, "b": 7.978, "c": 14.002, "alpha": 82.54, "beta": 77.45, "gamma": 63.37}, "sites": [["C", "2i", 0.1242, 0.1694, 0.2961], ["C", "2i", 0.1843, 0.2141, 0.1879], ["C", "2i", 0.2354, 0.07, 0.1166], ["C", "2i", 0.226, 0.129, 0.0185], ["C", "2i", 0.2806, 0.883, 0.1457], ["C", "2i", 0.3035, 0.0934, 0.3462], ["C", "2i", 0.259, 0.9998, 0.9517], ["C", "2i", 0.2428, 0.5894, 0.6679], ["C", "2i", 0.2591, 0.5642, 0.7756], ["C", "2i", 0.3184, 0.7547, 0.0769], ["C", "2i", 0.3078, 0.8122, -0.0204], ["C", "2i", 0.3132, 0.7342, 0.6171], ["C", "2i", 0.3575, 0.4035, 0.6173], ["H", "2i", 0.0615, 0.0685, 0.3061], ["H", "2i", -0.0139, 0.5475, 0.68], ["H", "2i", 0.0284, 0.6706, 0.5816], ["H", "2i", 0.1878, 0.2748, -0.0032], ["H", "2i", 0.2445, 0.8651, 0.6558], ["H", "2i", 0.1769, 0.697, 0.8129], ["H", "2i", 0.2621, 0.0603, 0.4234], ["H", "2i", 0.2826, 0.8361, 0.2218], ["H", "2i", 0.2089, 0.4613, 0.8137], ["H", "2i", 0.3615, 0.1974, 0.3399], ["H", "2i", 0.419, -0.0333, 0.3115], ["H", "2i", 0.3487, 0.6105, 0.0997], ["H", "2i", 0.3063, 0.2997, 0.653], ["H", "2i", 0.3339, 0.7141, 0.9256], ["H", "2i", 0.2849, 0.7657, 0.5422], ["H", "2i", 0.3388, 0.4212, 0.541], ["H", "2i", 0.4149, 0.5146, 0.7792], ["H", "2i", 0.4724, 0.6735, 0.6143], ["H", "2i", 0.4861, 0.6471, 0.3807], ["O", "2i", 0.1865, 0.3655, 0.1635], ["N", "2i", 0.0287, 0.6544, 0.6566], ["I", "2i", 0.0741, 0.7115, 0.3926], ["Cl", "2i", 0.2298, 0.0734, 0.8315]], "relaxed_in": "r²SCAN+rVV10", "before_relaxation": {"source": "a measured one from the Crystallography Open Database", "space_group": "P-1", "cell": {"a": 7.982, "b": 8.216, "c": 13.756, "alpha": 84.51, "beta": 84.75, "gamma": 63.07}, "sites": [["C", "2i", 0.0758, 0.2264, 0.3133], ["C", "2i", 0.1093, 0.2529, 0.2045], ["C", "2i", 0.1826, 0.098, 0.1407], ["C", "2i", 0.1934, 0.1305, 0.0401], ["C", "2i", 0.2396, 0.9208, 0.1806], ["C", "2i", 0.2523, 0.1884, 0.3656], ["C", "2i", 0.2614, 0.9861, 0.9795], ["C", "2i", 0.2743, 0.5714, 0.675], ["C", "2i", 0.2884, 0.5646, 0.7857], ["C", "2i", 0.3082, 0.7763, 0.12], ["C", "2i", 0.319, 0.8089, 0.0195], ["C", "2i", 0.3252, 0.7197, 0.6263], ["C", "2i", 0.4142, 0.3862, 0.6375], ["H", "2i", 0.043, 0.1082, 0.3288], ["H", "2i", 0.0625, 0.5002, 0.6822], ["H", "2i", 0.0801, 0.6088, 0.5781], ["H", "2i", 0.1469, 0.2726, 0.0081], ["H", "2i", 0.2011, 0.8562, 0.6282], ["H", "2i", 0.2086, 0.7033, 0.8134], ["H", "2i", 0.2108, 0.2457, 0.4389], ["H", "2i", 0.2301, 0.8945, 0.261], ["H", "2i", 0.2306, 0.474, 0.8236], ["H", "2i", 0.3347, 0.2513, 0.322], ["H", "2i", 0.3425, 0.0385, 0.3749], ["H", "2i", 0.3541, 0.6342, 0.1519], ["H", "2i", 0.3658, 0.2824, 0.666], ["H", "2i", 0.3729, 0.6931, 0.9708], ["H", "2i", 0.3747, 0.688, 0.5491], ["H", "2i", 0.4213, 0.3933, 0.5563], ["H", "2i", 0.4388, 0.5108, 0.8016], ["H", "2i", 0.4391, 0.7241, 0.665], ["H", "2i", 0.443, 0.6545, 0.3373], ["O", "2i", 0.0739, 0.4046, 0.1689], ["N", "2i", 0.0836, 0.6068, 0.6516], ["I", "2i", 0.0497, 0.7262, 0.3864], ["Cl", "2i", 0.2734, 0.0259, 0.8545]]}}, "values": {"formation_energy_eV_per_atom": -0.186, "energy_above_hull_meV_per_atom": 140, "cohesive_energy_eV_per_atom": 4.49, "band_gap_eV": 2.18, "gap_is_direct": false, "least_direct_gap_eV": 2.21, "density_g_per_cm3": 1.63, "volume_Å3_per_atom": 10.42, "magnetic_order": "none", "formation_energy_with_spin_orbit_eV_per_atom": -0.185, "band_gap_with_spin_orbit_eV": 1.97, "least_direct_gap_with_spin_orbit_eV": 2.0, "covalent_groups_of_non_metals_per_formula_unit": {"C13H19ClNO": 1}, "dimensions_of_bonding": 0, "is_polar": false, "nearest_neighbours_Å": {"H–N": 1.04, "C–H": 1.08, "C–O": 1.22, "C–C": 1.38, "C–Cl": 1.74, "H–I": 2.59}, "neighbours": {"C1": "1 H at 1.09 Å, 1 N at 1.49 Å and 2 C at 1.52 and 1.53 Å", "C2": "1 O at 1.22 Å and 2 C at 1.48 and 1.53 Å", "C3": "3 C (2 at 1.40 and 1 at 1.48 Å)", "C4, C5, C10 and C11": "1 H at 1.08 Å and 2 C at 1.38 to 1.40 Å (C–C–C 119 to 120°)", "C6, C9, C12 and C13": "3 H at 1.09 Å and 1 C at 1.52 Å", "C7": "2 C at 1.38 and 1.39 Å (121° apart) and 1 Cl at 1.74 Å", "C8": "3 C at 1.52 Å and 1 N at 1.53 Å", "H1, H4, H5, H6, H7, H8, H9, H10, H11, H12, H13, H14, H15, H16, H17, H18 and H19": "1 C at 1.08 to 1.09 Å", "H2 and H3": "1 N at 1.04 Å, facing 1 I at 2.59 to 2.67 Å (N–H···I 140 to 172°)", "O": "1 C at 1.22 Å", "N": "2 H at 1.04 Å (105° apart) and 2 C at 1.49 and 1.53 Å (C–N–C 118°)", "I": "1 H at 2.59 Å", "Cl": "1 C at 1.74 Å"}, "lowest_mixture_of_other_formulas": [{"formula": "CH4", "space_group": "I-43m", "share_of_atoms": 0.44, "formation_energy_eV_per_atom": -0.258, "structure_is_from": "the Materials Project"}, {"formula": "C", "share_of_atoms": 0.273}, {"formula": "NH4Cl", "space_group": "P-43m", "share_of_atoms": 0.111, "formation_energy_eV_per_atom": -0.706, "structure_is_from": "the Materials Project"}, {"formula": "(H3O)Cl·2H2O", "space_group": "Cc", "share_of_atoms": 0.102, "formation_energy_eV_per_atom": -1.036, "structure_is_from": "the Materials Project"}, {"formula": "NH4I3", "space_group": "Pnma", "share_of_atoms": 0.074, "formation_energy_eV_per_atom": -0.387, "structure_is_from": "the Materials Project"}], "energy_above_that_mixture_meV_per_atom": 140}, "measured": ["The calculation began from the structure of COD 4511230 (Vladiskovic and Masciocchi, Crystal Growth & Design, 2014, doi:10.1021/cg5005374)."], "notes_on_the_results": {"notes": ["DFT reaches this structure both by itself and after a learned potential has taken the relaxation's first steps. No distortion of lower symmetry was looked for, except any that an order of spins or orbitals brings, so the crystal may be unstable against one.", "The crystal's relaxation moved far from the starting structure.", "Its volume ends 6% smaller than in the measured structure from which it began. The calculation leaves out thermal and zero-point expansion.", "The strongest bonds, judged by their lengths, form separate C₁₃H₁₉ONCl groups and single I atoms, and the shortest contact between those is H–H at 2.20 Å. That joins two of one kind of part, and not parts of different kinds. Between atoms other than H it is N–I at 3.53 Å.", "No moments survive from a start with parallel spins.", "The band gap is indirect, from the zone-boundary point k = (0, 0.5, 0) to the zone-boundary point k = (0.5, 0.5, 0). The least direct gap lies at the zone-boundary point k = (0.5, 0.5, 0). Here k is in the reciprocal axes of the conventional cell."]}, "run_times": {"relaxation_and_ground_state": ["The learned potential PET-MAD, first guess at the structure, which DFT may not use (72 atoms): 65 s on 4 vCPUs (Intel Xeon).", "r²SCAN+rVV10 single point, 3 runs (72 atoms): from 15 s (12 k-points) to 84 s (18 k-points, spin-polarised) on 16 vCPUs (Intel Xeon), summing to 2.1 min.", "r²SCAN+rVV10 relaxation, 5 runs (72 atoms): from 15 s (18 k-points, 2 steps) to 2.1 min (12 k-points, 18 steps) on 16 vCPUs (Intel Xeon), summing to 4.7 min.", "r²SCAN+rVV10 single point with band energies, 2 runs (72 atoms, 18 k-points): 44 s (bands at 52 k-points) and 46 s (bands at 96 k-points) on 16 vCPUs (Intel Xeon).", "r²SCAN+rVV10+SOC single point with band energies, 2 runs (72 atoms, 12 k-points): 38 s (with a search for the band edges over many further k-points) and 40 s (bands at 11 k-points) on 16 vCPUs (Intel Xeon).", "Together these used 2.6 vCPU-hours."]}}